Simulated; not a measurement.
{"formula": "CuCdGaS3", "space_group": "Cm", "property": "relaxed structure and formation energy", "method": {"name": "r²SCAN", "program": "dft", "known_error": "On compounds other than oxides and halides in our tests, it missed measured formation enthalpies by 0.06 eV per atom and volumes by 1.6% on average. Its competing phases and elements may have used one too. Put on one zero, their energies agreed within 0.13 meV per atom in nine of ten, but about one magnetic run in fifty ended in another state."}, "notes": ["A learned potential took the relaxation's first steps, and DFT finished it. No distortion of lower symmetry was looked for, except any that an order of spins or orbitals brings, so the crystal may be unstable against one.", "The hull is built from a list of measured and predicted phases of these elements, in the same method. Most of those were relaxed by a learned potential and then loosely by DFT, which in a few left the potential's cell as it was.", "In our tests the cohesive energies of 22 transition metals missed by 0.4 eV per atom on average, and a compound carries its elements' errors in proportion.", "A label such as S1 counts that element's sites, in the structure's order.", "The formation energy is relative to fcc Cu, hcp Cd, α-Ga and orthorhombic S₈.", "Our list of phases has no other structure of this formula, so none was compared.", "r²SCAN puts Cu's and Ag's filled d levels too high, so such a compound's gap is typically 0.6 to 1.1 eV too narrow, and can close."], "caution": "Some of these results are doubtful; see the notes after them.", "values": {"formation_energy_eV_per_atom": -0.716, "energy_above_hull_meV_per_atom": 28, "cohesive_energy_eV_per_atom": 3.49, "band_gap_eV": 0.57, "gap_is_direct": true, "least_direct_gap_eV": 0.57, "density_g_per_cm3": 4.58, "volume_Å3_per_atom": 20.66, "magnetic_order": "none", "dimensions_of_bonding": 3, "is_polar": true, "nearest_neighbours_Å": {"Ga–S": 2.25, "Cu–S": 2.28, "Cd–S": 2.51}, "neighbours": {"Cu": "4 S (2 at 2.28, 1 at 2.31 and 1 at 2.33 Å) [CuS₄ tetrahedron, angles 107 to 115°]", "Cd": "4 S (1 at 2.51, 2 at 2.53 and 1 at 2.58 Å) [CdS₄ tetrahedron, angles 99 to 112°]", "Ga": "4 S (1 at 2.25, 1 at 2.27 and 2 at 2.36 Å) [GaS₄ tetrahedron]", "S1": "1 Cu at 2.33 Å, 2 Ga at 2.36 Å and 1 Cd at 2.58 Å", "S2": "1 Ga at 2.25 Å, 2 Cu at 2.28 Å and 1 Cd at 2.51 Å", "S3": "1 Ga at 2.27 Å, 1 Cu at 2.31 Å and 2 Cd at 2.53 Å"}, "shortest_distances_of_other_pairs_Å": {"Cu–Ga": 3.74, "Cd–Ga": 3.79, "Cu–Cd": 3.84, "Cu–Cu": 3.85, "Cd–Cd": 3.85, "Ga–Ga": 3.85}, "lowest_mixture_of_other_formulas": [{"formula": "CuGaS2", "space_group": "I-42d", "share_of_atoms": 0.667, "formation_energy_eV_per_atom": -0.712, "structure_is_from": "the Materials Project"}, {"formula": "CdS", "space_group": "P6_3mc", "share_of_atoms": 0.333, "formation_energy_eV_per_atom": -0.81, "structure_is_from": "the Materials Project"}], "energy_above_that_mixture_meV_per_atom": 28}, "structure": {"cell": {"a": 12.859, "b": 3.847, "c": 5.548, "beta": 115.39}, "sites": [["Cu", "2a", 0, 0, 0], ["Cd", "2a", 0.3315, 0, 0.3166], ["Ga", "2a", 0.6579, 0, 0.6318], ["S", "2a", 0.1497, 0, 0.87], ["S", "2a", 0.5075, 0, 0.2279], ["S", "2a", 0.8307, 0, 0.6121]], "relaxed_in": "r²SCAN", "before_relaxation": {"source": "a calculated one, made by putting other elements into a structure from the Materials Project or the Crystallography Open Database and relaxing it with the learned potential PET-OMat", "space_group": "Cm", "cell": {"a": 12.971, "b": 3.907, "c": 5.562, "beta": 115.31}, "sites": [["Cu", "2a", 0, 0, 0], ["Cd", "2a", 0.3313, 0, 0.3155], ["Ga", "2a", 0.6575, 0, 0.6289], ["S", "2a", 0.1491, 0, 0.8681], ["S", "2a", 0.5064, 0, 0.2225], ["S", "2a", 0.8309, 0, 0.61]]}}, "notes_on_the_results": {"notes": ["With a gap as narrow as this crystal's, r²SCAN can put the wrong valley lowest, as it does in Ge.", "Through its 4 S, Cu shares corners with 2 Cu (Cu–S–Cu 115°), 5 Cd and 5 Ga. Through its 4 S, Cd shares corners with 5 Cu, 2 Cd (Cd–S–Cd 99°) and 5 Ga. Through its 4 S, Ga shares corners with 5 Cu, 5 Cd and 2 Ga (Ga–S–Ga 109°).", "No moments survive from a start with parallel spins.", "The band gap is direct, at Γ."]}, "run_times": {"relaxation_and_ground_state": ["r²SCAN single point, 3 runs (6 atoms): from 11 s (64 k-points, spin-polarised) to 17 s (384 k-points) on 4 vCPUs (AMD EPYC), summing to 44 s.", "r²SCAN relaxation (6 atoms, 144 k-points, 5 steps): 19 s on 4 vCPUs (AMD EPYC).", "r²SCAN single point with band energies (6 atoms, 200 k-points, bands at 278 k-points): 15 s on 16 vCPUs (AMD EPYC).", "r²SCAN single point with band energies, 3 runs (6 atoms, 200 k-points): from 11 s (bands at 6 k-points) to 14 s (bands at 10 k-points) on 4 vCPUs (AMD EPYC), summing to 37 s.", "Together these used 11 vCPU-minutes."]}}